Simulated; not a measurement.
{"property": "how strain changes a hop's barrier", "host": "wurtzite GaN", "formula": "GaN", "defect": "an interstitial Au", "symbol": "Au_i", "method": "Plane-wave PAW DFT, in a supercell of 156 sites with one k-point away from Γ, Gaussian smearing of 0.01 eV and no symmetry, at 0 K and without vibrations, dispersion or spin–orbit coupling. The starts are the lowest form and the highest saddle of the lowest path for long-range travel that a search with elastic bands had found in r²SCAN, without strain and with an older build. r²SCAN relaxed the atoms to 0.005 eV/Å without strain, and to 0.01 at each strain of the series. The saddle, to twice those forces, came from a minimum-mode search that tested its curvature and order once but not its ends, and was mostly followed by relaxations across that mode and our own Newton steps along it. HSE06 and PBEsol each moved the atoms again, without strain. Each method has its own lattice and elastic constants, and its cutoff's middle is 570 eV in r²SCAN, 510 eV in HSE06 and 510 eV in PBEsol. Each relaxed cell was searched for lower electronic states. A strained one starts from the unstrained structure and magnetic order, so another form may come lower under strain. Dipoles come from the stress less the perfect supercell's, averaged over the defect's own symmetry. Charged formation energies have Kumagai and Oba's correction, with r²SCAN's static permittivity and its slope in the strain. Their dipoles take the band edge's own slope, in place of the program's estimated offset. A barrier is a plain difference of energies.", "known_error": "This kind missed its check against measurements. The main methods missed five measured migration volumes, all small, by 93% of their mean size on average. Only one was in a host with a gap, germanium, where r²SCAN has the right sign but over twice the size. No saddle's anisotropy was checked. A migration volume can depend on the supercell's size, mostly in oxides and Ge. In r²SCAN a larger supercell changed 13 of 77 migration volumes by over 10% and 0.5 Å³, with a median of 19% among those. Ten of them were among the 32 in oxides, and two among the five in Ge.", "definitions": "Strain and stress are positive in tension. The conventional cell's a lies along x and its b in the plane of x and y, and tensors are listed as xx, yy, zz, yz, xz and xy. The elastic dipole is minus the formation energy's slope in the strain, with the atoms' chemical potentials fixed. The relaxation volume is that energy's slope in the pressure, where 1 Å³ is 6.24 meV/GPa. It's the crystal's change of volume at a fixed number of sites. An atom's listed neighbours are only its nearest, and may leave out bonds that are over about a tenth longer. A charged defect's values depend on where its electrons go, and have the Fermi level tied to the valence band's top unless they name the conduction band. Where a strain splits either edge, dipoles and slopes take its mean. The barrier is the saddle's energy over the lowest form's, which needn't lie beside it, and leaves out the defect's formation. The migration dipole is the saddle's less the mean over the lowest form's orientations, and a positive migration volume means that pressure raises the barrier. Under biaxial strain the crystal is a film on the named plane with a free face, and under uniaxial stress a bar along the named direction with free sides, both by linear elasticity. Slopes are for the printed orientation under each equivalent plane or direction. The series takes at each sign the one that lowers the energy most, as if the defect could turn, and does so for the form and the saddle separately, so it gives the easiest copy of this hop, which needn't be enough for long-range travel. The barrier's slopes hold only while a strain splits the lowest form's orientations by less than kT.", "notes": ["This charge needn't be the stable one at a given Fermi level.", "The series changes the barrier by more than the margin at which the search met another form and another path's top. No such rival was strained, so at the larger strains this needn't be the barrier to travel.", "Without strain, one such path runs only within one plane, or any equivalent one, and the search found none as low that spreads further."], "host_crystal": {"space_group": "P6_3mc", "a_b_c_Å": {"r²SCAN": [3.184, 3.184, 5.184], "HSE06": [3.185, 3.185, 5.178], "PBEsol": [3.183, 3.183, 5.185]}, "volume_per_atom_Å3": {"r²SCAN": 11.38, "HSE06": 11.37, "PBEsol": 11.37}, "bulk_modulus_GPa": {"r²SCAN": 196, "HSE06": 199, "PBEsol": 189}, "elastic_constants_in_r²SCAN_GPa": {"C11": 362, "C12": 133, "C13": 94, "C33": 400, "C44": 98, "C66": 115}, "band_gap_eV": {"r²SCAN": 2.37, "HSE06": 3.22, "PBEsol": 1.89}, "gap_under_pressure_meV_per_GPa": {"r²SCAN": 35.7, "HSE06": 38.6, "PBEsol": 34.9}}, "lowest_form": {"charge": 1, "net_spin_μB": 0, "structure_in_r²SCAN": {"point_group_within_0.1_Å": "m", "in_words": "One Au lies between the sites, with 2 N at 1.97 to 2.03 Å, 1 Ga at 2.25 Å, 1 Ga at 2.47 Å and 2 Ga at 2.72 to 2.73 Å. One Ga lies between the sites, with 2 N at 1.87 Å, 1 N at 2.06 Å, 1 Au at 2.25 Å and 2 Ga at 2.53 Å. A site of Ga, which in the perfect crystal has 4 neighbours at a mean 1.95 Å, is empty, with 3 N at 2.26 to 2.31 Å and 1 N at 2.50 Å from its middle. The host's other largest moves are N by 0.54 Å, N by 0.37 Å, N by 0.34 Å and N by 0.34 Å.", "nearest_atoms_Å": ["Ga 0.00 -0.64 -0.97", "Au 0.00 0.72 0.83", "N 1.77 -1.18 -0.71", "N -1.77 -1.18 -0.72", "N 0.00 -0.08 2.63", "N 0.00 2.09 -0.66", "N 0.00 -0.13 -2.96", "Ga 0.00 1.92 2.98", "Ga 1.81 -1.11 -2.67", "Ga -1.81 -1.10 -2.68", "Ga 1.64 2.78 0.14", "Ga -1.64 2.78 0.13"]}, "Bader_charges_and_volumes_in_r²SCAN": "Au +0.08 e and 18.4 Å³; Ga +1.53 e and 9.1 Å³; the perfect host's Ga +1.67 e and 9.2 Å³; the perfect host's N -1.67 e and 13.6 Å³", "elastic_dipole_eV": {"r²SCAN": [23.6, 32.5, 30.9, 4.8, 0.0, 0.0], "HSE06": [23.2, 31.6, 31.3, 4.9, 0.0, 0.0], "PBEsol": [22.6, 30.9, 29.3, 4.6, 0.0, 0.0]}, "relaxation_volume_Å3": {"r²SCAN": 23.7, "HSE06": 23.1, "PBEsol": 23.4}, "relaxation_volume_with_the_Fermi_level_at_the_conduction_band_Å3": {"r²SCAN": 29.4, "HSE06": 29.3, "PBEsol": 29.0}}, "saddle": {"charge": 1, "net_spin_μB": 0, "structure_in_r²SCAN": {"point_group_within_0.1_Å": "1", "in_words": "One Au lies between the sites, with 1 N at 2.03 Å, 2 N at 2.23 to 2.28 Å, 2 Ga at 2.30 to 2.33 Å, 1 Ga at 2.54 Å and 1 Ga at 2.79 Å. One N has 3 Ga at 1.88 to 1.95 Å and 1 Au at 2.03 Å, and lies 0.78 Å from a site of N, which in the perfect crystal has 4 neighbours at a mean 1.95 Å. The host's other largest moves are Ga by 0.72 Å and Ga by 0.69 Å.", "nearest_atoms_Å": ["N 0.96 -0.19 0.28", "Au -0.96 0.19 -0.28", "Ga 2.04 1.10 1.09", "Ga 0.39 -1.82 1.11", "Ga 0.89 -0.11 -1.67", "N -3.07 0.21 0.45", "N -1.54 1.19 -2.25", "Ga -1.80 1.49 1.43", "Ga -3.09 0.20 -1.67"]}, "Bader_charges_and_volumes_in_r²SCAN": "Au +0.05 e and 17.8 Å³; N -1.44 e and 11.8 Å³", "elastic_dipole_eV": {"r²SCAN": [37.8, 30.5, 23.3, 2.0, -1.5, -6.2], "HSE06": [37.5, 29.8, 23.2, 2.0, -1.5, -6.2], "PBEsol": [35.6, 28.8, 22.3, 2.0, -1.5, -5.6]}, "relaxation_volume_Å3": {"r²SCAN": 24.9, "HSE06": 24.3, "PBEsol": 24.5}, "relaxation_volume_with_the_Fermi_level_at_the_conduction_band_Å3": {"r²SCAN": 30.6, "HSE06": 30.5, "PBEsol": 30.1}}, "hop": {"largest_moves_between_its_ends": "Au by (0.7, 0.8, -1.2) Å and Ga by (0.8, -0.5, 0.1) Å", "barrier_eV": {"r²SCAN": 1.03, "HSE06": 1.02, "PBEsol": 0.94}, "migration_dipole_eV": {"r²SCAN": [9.8, 2.4, -7.6, 2.0, -1.5, -6.2], "HSE06": [10.1, 2.5, -8.0, 2.0, -1.5, -6.2], "PBEsol": [8.8, 2.0, -7.0, 2.0, -1.5, -5.6]}, "migration_volume_Å3": {"r²SCAN": 1.2, "HSE06": 1.2, "PBEsol": 1.1}, "slopes_of_the_barrier": {"meV_per_%_of_biaxial_strain": {"(0 0 1)": {"r²SCAN": -158, "HSE06": -165, "PBEsol": -142}}, "meV_per_%_of_strain_under_uniaxial_stress": {"[1 0 0]": {"r²SCAN": -102, "HSE06": -107, "PBEsol": -93}, "[1 1 0]": {"r²SCAN": 42, "HSE06": 40, "PBEsol": 39}, "[0 1 0]": {"r²SCAN": -100, "HSE06": -101, "PBEsol": -90}}}, "classical_rates_with_an_assumed_prefactor_of_1e13_per_s": {"at_400_°C": {"log10_of_hops_per_s": {"r²SCAN": 5.3, "HSE06": 5.4, "PBEsol": 5.9}, "factor_at_1_GPa_of_pressure": {"r²SCAN": 0.87, "HSE06": 0.88, "PBEsol": 0.89}, "range_of_the_methods_in_decades": 0.6}, "at_1000_°C": {"log10_of_hops_per_s": {"r²SCAN": 8.9, "HSE06": 9.0, "PBEsol": 9.3}, "factor_at_1_GPa_of_pressure": {"r²SCAN": 0.93, "HSE06": 0.93, "PBEsol": 0.94}, "range_of_the_methods_in_decades": 0.3}}}, "agreement_of_the_methods": "Each of the defect's volumes and slopes has 3 methods. Of the 9 that aren't close to zero, they agree on every sign, and their range is a median 6% of the largest size.", "series_in_r²SCAN": {"hydrostatic_pressure": {"volume_change_%": [-1.5, 0.0, 1.5], "pressure_GPa": [3.05, 0.0, -2.84], "lowest_form": {"mean_distance_from_Au_to_its_2_nearest_N_Å": [1.998, 2.002, 2.007]}, "saddle": {"mean_distance_from_Au_to_its_2_nearest_N_Å": [2.127, 2.13, 2.134]}, "barrier_eV": [1.051, 1.027, 1.005]}, "biaxial_strain_on_(0 0 1)": {"strain_%": [-2.0, -1.0, 0.0, 1.0, 2.0], "stress_GPa": [-9.67, -4.67, 0.0, 4.32, 8.31], "volume_change_per_unit_strain": 1.53, "lowest_form": {"mean_distance_from_Au_to_its_2_nearest_N_Å": [2.013, 2.003, 2.002, 2.004, 2.006]}, "saddle": {"mean_distance_from_Au_to_its_2_nearest_N_Å": [2.121, 2.125, 2.13, 2.136, 2.142]}, "barrier_eV": [1.433, 1.202, 1.027, 0.881, 0.754]}, "uniaxial_stress_along_[1 0 0]_unless_another_is_named": {"strain_%": [-1.0, 0.0, 1.0], "stress_GPa": [-3.1, 0.0, 2.98], "volume_change_per_unit_strain": 0.52, "lowest_form": {"direction": ["[1 0 0]", null, "[1 1 0]"], "mean_distance_from_Au_to_its_2_nearest_N_Å": [2.001, 2.002, 2.002]}, "saddle": {"direction": ["[1 1 0]", null, "[1 0 0]"], "mean_distance_from_Au_to_its_2_nearest_N_Å": [2.127, 2.13, 2.134]}, "barrier_eV": [1.044, 1.027, 0.962]}}, "run_times": ["r²SCAN relaxation and search for lower states of the perfect supercell, in the DFT code (156 atoms): 181 s on 8 vCPUs (AMD EPYC).", "r²SCAN relaxation and search for lower states, in the DFT code (157 atoms): 211 s on 8 vCPUs (AMD EPYC).", "r²SCAN relaxations and searches for lower states under strain of the perfect supercell, in the DFT code, 4 runs (156 atoms): 207 to 513 s each on 8 vCPUs (AMD EPYC).", "r²SCAN relaxations and searches for lower states under strain, in the DFT code (157 atoms): 1,962 s on 8 vCPUs (Intel Xeon).", "r²SCAN saddle search and search for lower states, in the DFT code (157 atoms): 734 s on 8 vCPUs (AMD EPYC).", "r²SCAN saddle searches and searches for lower states under strain, in the DFT code (157 atoms): 2,560 s on 8 vCPUs (Intel Xeon).", "HSE06 relaxation and search for lower states of the perfect supercell, in the DFT code (156 atoms): 30 s on one H200.", "HSE06 relaxation and search for lower states, in the DFT code (157 atoms): 32 s on one H200.", "HSE06 saddle search and search for lower states, in the DFT code (157 atoms): 32 s on one H200.", "PBEsol relaxation and search for lower states of the perfect supercell, in the DFT code (156 atoms): 77 s on 8 vCPUs (AMD EPYC).", "PBEsol relaxation and search for lower states, in the DFT code (157 atoms): 127 s on 8 vCPUs (Intel Xeon).", "PBEsol saddle search and search for lower states, in the DFT code (157 atoms): 131 s on 8 vCPUs (Intel Xeon)."]}